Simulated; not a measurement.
{"formula": "BaPdAsO6", "space_group": "P312", "property": "magnetocrystalline anisotropy and orbital moments", "method": {"name": "r²SCAN with spin–orbit coupling, by second variation with a local stand-in for r²SCAN's exchange–correlation kernel in the spins' response", "program": "dft", "known_error": "On 20 ferromagnetic metals in our tests, given their measured structures and orders, it had the measured easy direction for 15 and the anisotropy constant within a factor of two for 10, but another order can reverse its sign."}, "notes": ["These values belong to the calculated collinear order, which may well not be the real one, and another order would have others.", "The finest k-mesh has 3,584 points, with 81 empty bands and a smearing of 0.1 eV.", "The remaining notes are on the crystal's structure and ground state.", "Without a U, r²SCAN can turn an insulating oxide or halide with moments into a metal.", "r²SCAN can give a metal moments that are too large, or that the real one lacks, and can choose the wrong order."], "caution": "The crystal's structure or ground state is in some doubt; see the notes after the results.", "values": {"anisotropy_constant_MJ_per_m3": null}, "structure": {"cell": {"a": 5.057, "c": 5.841}, "sites": [["Ba", "1a", 0, 0, 0], ["Pd", "1d", "1/3", "2/3", 0.5], ["As", "1f", "2/3", "1/3", 0.5], ["O", "6l", 0.3905, 0.0204, 0.6817]], "relaxed_in": "r²SCAN", "starting_structure": "a calculated one from the Alexandria database"}, "ground_state": {"method": "r²SCAN", "program": "dft", "energy_above_hull_meV_per_atom": 111, "magnetic_order": "ferromagnetic", "kind_of_order_is_decided_in_this_method": false}, "notes_on_the_results": {"notes": ["None of the figures below is given as a value, since it is an oxide or a halide that comes out as a metal, which is often false and then spoils the anisotropy.", "Spin–orbit coupling is added to the collinear state by second variation. In r²SCAN the spin moments within atomic spheres are Pd 0.23, O 0.11 μB. The net spin moment gives μ₀M = 0.09 T.", "The spins come out lying in the plane at right angles to c. Along c they cost 0.74 meV per magnetic atom more, so K = −0.92 MJ/m³, to within about 0.03 from the k-points and their smearing.", "Orbital moments within atomic spheres, in second variation, with the spins along c and then along [1 −1 0], and positive where parallel to the atom's spin: Pd 0.033 and 0.014; O 0.000 and 0.003 μB.", "The remaining notes are on the crystal's structure and ground state.", "The magnetic order is undecided, since the lowest states are too close to rank with confidence.", "The Pd ions lie on a symmetry axis and, by a rough count from the net moment, may have their d level partly filled. Uniform strains that split it led to no clearly lower state, but no run started from a Jahn–Teller distortion that alternates from ion to ion. So r²SCAN could have missed a gap that needs such a distortion, or an order of the orbitals or charges."]}, "run_times": {"this_property": ["r²SCAN single point with force-theorem magnetic anisotropy, 2 runs (9 atoms, 448 k-points, spin-polarised): 39 s and 1.9 min (3,584-point k-mesh for the non-self-consistent bands) on 16 vCPUs (AMD EPYC).", "pymatgen, Ewald sums of magnetic dipoles: 1 s on 4 vCPUs (AMD EPYC).", "Together these used 40 vCPU-minutes."]}}